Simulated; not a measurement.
{"formula": "TiO2", "space_group": "C2/m", "property": "point defect", "of": {"defect": "O vacancy", "site": ["O", "4i", 0.133, 0, 0.5036]}, "method": {"name": "r²SCAN supercell at one k-point, searched from several starting structures in PBEsol, corrected for its size, and set against HSE06's band edges", "program": "VASP 6.6.1, with our DFT code for the band edges and the permittivity, and pydefect 0.10.1 for the correction", "known_error": "Seven anion vacancies' levels were 0.6 eV from measured ones on average; formation energies were 0.5 eV off for Schottky and Frenkel pairs, nearly all in halides, and a like calculation of neutral oxygen vacancies was 0.8 eV off."}, "notes": ["In such a compound of Ti, HSE06's gap may be too wide as well as too narrow, and the levels' depths err with it. The edges' error also passes into the formation energies of charged states, and of those with a shallow or localised carrier.", "The remaining notes are on the crystal's structure and ground state.", "In a wide-gap oxide of Ti, V, Nb, Ta, Mo or W, the gap in r²SCAN is typically 0 to 15% below the measured edge of absorption, by our tests."], "caution": "Some of these results are doubtful; see the notes after them.", "structure": {"cell": {"a": 12.187, "b": 3.733, "c": 6.561, "beta": 107.01}, "sites": [["Ti", "4i", 0.1007, 0, 0.2097], ["Ti", "4i", 0.1944, 0, 0.7827], ["O", "4i", 0.0583, 0, 0.8705], ["O", "4i", 0.133, 0, 0.5036], ["O", "4i", 0.264, 0, 0.1531], ["O", "4i", 0.3615, 0, 0.7942]], "relaxed_in": "r²SCAN", "starting_structure": "a calculated one from the Materials Project"}, "values": {"host_band_gap_eV": 4.38, "stable_charges": [2, 1, 0], "further_charges_may_be_stable": true, "transition_levels": [{"charges": "+2/+1", "above_valence_band_eV": 3.97, "below_conduction_band_eV": 0.41, "kind": "electron localised at the defect"}, {"charges": "+1/0", "above_valence_band_eV": null, "below_conduction_band_eV": null}], "formation_energy_with_fermi_level_at_valence_band_top_eV": {"+2": -5.96, "+1": -1.99, "0": null}, "formation_energy_with_fermi_level_in_mid_gap_eV": -1.59, "growth_for_these_energies": {"favours_the_defect": "most", "chemical_potentials_from_elements_at_0_K_eV": {"O": -3.98}, "in_equilibrium_with": ["solid Ti₅O₉"]}, "opposite_growth": {"chemical_potentials_from_elements_at_0_K_eV": {"O": -1.1}, "in_equilibrium_with": ["O₂ gas at 1000 K and 1 bar"], "adds_to_formation_energy_eV": 2.88}, "unpaired_electrons": {"+2": 0, "+1": 1}, "capture_of_a_carrier": {"charge_before": 1, "captures": "hole", "zero_phonon_line_eV": 3.97, "relaxation_energy_eV": 0.91, "mean_phonon_energy_meV": 89, "huang_rhys_factor": 10.2, "classical_barrier_to_nonradiative_capture_eV": 2.59, "emission_peak_if_radiative_eV": 3.07, "emission_width_at_300_K_eV": 0.69}}, "ground_state": {"method": "r²SCAN", "program": "our DFT code", "energy_above_hull_meV_per_atom": 0, "magnetic_order": "none"}, "notes_on_the_results": {"notes": ["Charges from +2 to 0 were calculated, in a supercell of 96 atoms whose images lie 9.9 Å apart. There, at one mean-value k-point, away from Γ, VASP relaxed seven defect structures with PBEsol, and then, with r²SCAN, the best at each charge that the defect held. A relaxation stops, often at its first step in the second functional, once it is predicted to gain under 4 meV more in the first or 8 meV in the second, and that gain is counted. One that runs out of steps may have up to 50 meV left. The size correction (after Kumagai and Oba) uses a static permittivity of 26 to 32 by axis. Of three sites it is on the one that is lowest at a charge of +2, by 0.24 and 0.98 eV in PBEsol. Its other charges were started only there, and on another site its levels may differ. Of the four sites that O has, only three were calculated.", "Aligned by the mean electrostatic potential, HSE06's valence-band top lies 0.63 eV below r²SCAN's, and its conduction-band bottom 0.57 eV above r²SCAN's, whose gap is 3.18 eV with the supercell's settings. Unless it is said below, a deep level stays put while those edges move, so its depth changes by that edge's shift.", "At the level (+2/+1) the electron is localised on a single Ti (one with 5 O neighbours). Its energy is taken from the orbital that it fills, in the distorted cell with that orbital empty, since r²SCAN would spread it out, and moves with the conduction-band bottom from r²SCAN to HSE06. The level (+1/0) isn't given: a further electron may well be held like the one before it, but this method can't show how deeply. It isn't known whether the defect can turn negative.", "At a charge of +2, its 2 nearest Ti (at first 1.76 to 1.85 Å away) move about 0.4 Å outwards. At a charge of +1 the defect has the localised electron. 78% of its orbital is on one Ti. The Ti's 5 bonds to O, of 1.82 to 2.10 Å, lengthen by between 0.03 and 0.11 Å.", "At a charge of +1 the defect can capture a hole from the valence-band top, which frees 3.97 eV. The atoms then move, by 1.2 amu^½ Å in mass-weighted distance, and give 0.91 eV to phonons, so the emission peaks at 3.07 eV. Of that relaxation, 0.31 eV is the correction for the cell's size, mostly for the ions' polarisation beyond it. The motion and its forces are only those within the cell. By the forces that set off that motion, the phonons' mean energy is 89 meV, and so the Huang–Rhys factor is 10. That makes the band 0.67 eV wide at half its height in the cold, and 0.69 eV at 300 K. The two states' parabolas cross 2.6 eV up, which is the classical barrier to capture without light. Any error in HSE06's gap passes into these energies. Stiff modes rule the phonons' mean energy, so the Huang–Rhys factor is a lower bound. The hole is taken from its band's edge, though by this method it first traps itself in this crystal, by 0.63 eV, which would lower the zero-phonon line by as much. In our tests in GaN, this method's emission peaks were 0.15 to 0.9 eV too low.", "These numbers aren't settled, and are only for information. With the Fermi level at the valence-band top, the formation energy came out at 2.35 eV or less at a charge of 0. A bound isn't a run's energy, but that of the next charge with a weakly bound carrier added.", "O₂ is taken as no richer than at 1000 K and 1 bar, and all else is at 0 K. With the Fermi level less than 2.98 eV above the valence-band top its energy is below zero, so it would form until it had pushed the Fermi level back.", "Another form of this crystal is 2 meV per atom lower, so this one may be unstable to a distortion that this supercell can't hold."]}, "run_times": {"this_property": ["Our DFT code, r²SCAN single point (12 atoms, 72 k-points): 7 s on 4 vCPUs (AMD EPYC).", "Our DFT code, HSE06 single point with band energies (12 atoms, 36 k-points, bands at 6 k-points): 52 s on 16 vCPUs (AMD EPYC).", "Our DFT code, r²SCAN single point with band energies (12 atoms, 135 k-points, bands at 4 k-points): 7 s on 4 vCPUs (AMD EPYC).", "Our DFT code, r²SCAN DFPT Γ-point phonons, permittivity and Born charges with their ground state (12 atoms, 72 k-points, further k-points of its own for the field's response): 17 s on 16 vCPUs (AMD EPYC).", "pydefect, finite-size charge corrections, 9 runs: 2 to 4 s each on 4 vCPUs, summing to 22 s.", "Its runs, timed or not, include those on the perfect crystal, and any on an element, but not those behind its hull of competing phases."]}}